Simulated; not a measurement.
{"formula": "CaInF3", "space_group": "R3m", "property": "spin–orbit splittings at the band edges", "method": {"name": "r²SCAN with spin–orbit coupling", "program": "dft", "known_error": "In our tests on 11 semiconductors with no atom heavier than tellurium, r²SCAN's split-off energies were typically 5% under the measured ones (in Carrier and Wei, arXiv:cond-mat/0403409), while its gaps are usually too narrow, and its spin splittings have had only one test against measurement (Sakano et al., arXiv:1205.3005)."}, "notes": ["The bands, and so the gap, were made self-consistent with spin–orbit coupling, with no atom moved.", "Coordinates of k are in the reciprocal axes of the conventional cell.", "The remaining notes are on the crystal's structure and ground state.", "The gap of a halide in r²SCAN is typically 25 to 35% too narrow, by our tests."], "structure": {"cell": {"a": 6.429, "c": 7.362}, "sites": [["Ca", "3a", 0, 0, 0], ["In", "3a", 0, 0, 0.4591], ["F", "9b", 0.188, 0.812, 0.8898]], "relaxed_in": "r²SCAN", "starting_structure": "a calculated one from the Alexandria database"}, "values": {"r²SCAN_gap_without_the_coupling_eV": 3.43, "r²SCAN_gap_with_the_coupling_eV": 3.41, "valence_top_at": "zone-boundary point k = (0.5, 0.5, 0)", "conduction_bottom_at": "zone-boundary point k = (0.5, 0, 0.5)", "valence_spin_splitting_meV": 0, "valence_spin_splitting_coefficient_α_eV_Å": "under 0.05", "conduction_spin_splitting_meV": 0, "conduction_spin_splitting_coefficient_α_eV_Å": 0.08}, "ground_state": {"method": "r²SCAN", "program": "dft", "energy_above_hull_meV_per_atom": 104, "magnetic_order": "none"}, "notes_on_the_results": {"notes": ["Without the coupling, neither edge is a threefold level that lies clear of the other bands, so no split-off energy is given.", "Spins at the valence edge: the band's two branches lie within 1 meV of each other. Near the zone-boundary point k = (0.5, 0.5, 0) they have no splitting that is linear in k, or one with a coefficient under 0.05 eV Å. The fit gives about 0.036, which is too small to be resolved here.", "Spins at the conduction edge: the band's two branches lie within 1 meV of each other. Near the zone-boundary point k = (0.5, 0, 0.5) they part by 2αk, with a linear coefficient α of 0.08 eV Å roughly along [2 1 2], under 0.05 along [0 1 0], and next to nothing at right angles to both. The spins mix Rashba's pattern with Dresselhaus's. Their component along any one axis makes up at most 86% of their squared length, with each direction of k weighted by its splitting squared. The points that are equivalent to it, or nearly, have other axes, and over them all the share is 44%. Rashba's pattern makes up 69% of the spins' squared length, with the same weights."]}, "run_times": {"this_property": ["r²SCAN+SOC single point with band energies (5 atoms, 108 k-points, with a search for the band edges over many further k-points): 7 s on 16 vCPUs (AMD EPYC)."]}}